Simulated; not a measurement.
{"material": "bilayer GaGeSe", "family": "van der Waals bilayers", "design": {"layer": "GaGeSe"}, "joint": "bilayer GaGeSe", "method": "Two layers in vacuum, at 0 K, with their atoms and lattice relaxed in r²SCAN+rVV10 (PAW, 500 eV, and 700 eV for the lattice). They are also pressed up to 1.2 Å closer and relaxed again, and the lower minimum is kept. Stiffnesses are those between the layers' centres of mass, with each plane of atoms free to move as a whole, and that for shear is the mean of two directions. The parted layers keep the joint's lattice. Where a crystal has two unlike gaps that alternate, only one is calculated. Band gaps are found on a k-mesh, where any spin–orbit shift is r²SCAN's, and any shift to HSE06 is interpolated from a mesh that may be coarser. Energies and forces have no spin–orbit coupling or dipole correction. No other stacking, magnetic order or charge-density wave is sought.", "check_against_measurements": {"summary": "Against the shear modes of few-layer graphene, hBN and 18 stacks of chalcogenides, measured by Raman scattering or pump and probe, the mean shear stiffness was 38% off in a change between two of them, and it met the check's bar only without Bi₂Te₃ (Zhao et al., 2014), which had been set aside beforehand. It was too low in every case, and by 26 to 62% in the tellurides, among them MnBi₂Te₄ (Bartram et al., 2022), the only magnet or ternary, and one crystal's softer direction was threefold off (Froehlicher et al., 2017). Against breathing modes the normal stiffness was too low in 17 of 20 crystals, and most of its error is from Bi₂Te₃ and MnBi₂Te₄, whose measurements others contradict. The gap was 0.15 Å wider on average than 26 bulk crystals' (Crystallography Open Database), or 0.08 Å without the four whose outermost atoms are pnictogens. The work of separation missed its bar, and at 0.19 J/m² off in a change did no better than predicting none.", "properties": {"shear stiffness": {"bar": "met", "least_change_taken_as_resolved": "40%"}, "normal stiffness": {"bar": "missed, with an error in a change of 76% on all 20 crystals, against a bar of 28%, and 104% for predicting no change", "least_change_taken_as_resolved": "80%"}, "gap between the layers": {"bar": "missed, with an error in a change of 0.33 Å, against a bar of 0.15, and 0.64 for predicting no change", "least_change_taken_as_resolved": "0.35 Å"}}, "failed": {"work of separation": "an error in a change of 0.19 J/m², against a bar of 0.10 and 0.19 for predicting no change"}}, "start": "The layers began as they lie in a library's structure of the crystal, which a learned potential had relaxed. The library doesn't list that structure as measured. Their gap began at 3.66 Å. Once relaxed, they were pressed 1.2 Å closer and relaxed again, which led to the same energy, within 0.002 J/m².", "spins": "The calculation has no spin polarisation.", "k_mesh": [16, 16], "values": {"normal_stiffness_GPa_per_nm": 41.9, "breathing_mode_per_cm": 20.3, "breathing_mode_share_of_rigid_motion": 0.99, "shear_stiffness_GPa_per_nm": 12.3, "shear_modes_per_cm": [11.0, 11.0], "gap_between_outermost_nuclei_angstrom": 3.263, "nearest_atoms": "Se–Se", "nearest_distance_angstrom": 3.95, "work_of_separation_J_per_m2": 0.252, "rigid_pull_angstrom_and_J_per_m2": [[-0.3575, 0.0435], [-0.1775, 0.0089], [0.0025, 0.0], [0.1825, 0.0065], [0.3625, 0.0213], [0.5425, 0.0403], [0.7225, 0.0605], [0.9025, 0.0803], [1.0825, 0.0988]], "one_layer_as_it_lies_in_the_joint": {"method": "HSE06 plus r²SCAN's spin–orbit shift", "band_gap_eV": 1.3}, "bilayer": {"method": "HSE06 plus r²SCAN's spin–orbit shift", "band_gap_eV": 1.2}}, "structure_before_relaxing": {"lattice_angstrom": [[3.9316, 0.0, 0.0], [-1.9658, 3.4049, 0.0], [0.0, 0.0, 34.56]], "symbols": ["Ga", "Ge", "Se", "Ge", "Ga", "Se", "Ga", "Ge", "Se", "Ge", "Ga", "Se"], "positions_angstrom": [[0.0, 0.0, 8.534], [0.0, 0.0, 10.999], [1.966, 1.135, 7.415], [0.0, 2.27, 11.865], [0.0, 2.27, 14.33], [1.966, 1.135, 15.448], [1.966, 1.135, 20.23], [1.966, 1.135, 22.695], [0.0, 2.27, 19.112], [0.0, 0.0, 23.561], [0.0, 0.0, 26.026], [0.0, 2.27, 27.145]], "layer": [0, 0, 0, 0, 0, 0, 1, 1, 1, 1, 1, 1]}, "structure": {"lattice_angstrom": [[3.863, 0.0, 0.0], [-1.9315, 3.3454, 0.0], [0.0, 0.0, 34.56]], "symbols": ["Ga", "Ge", "Se", "Ge", "Ga", "Se", "Ga", "Ge", "Se", "Ge", "Ga", "Se"], "positions_angstrom": [[0.0, 0.0, 8.837], [0.0, 0.0, 11.258], [1.931, 1.115, 7.737], [0.0, 2.23, 12.127], [0.0, 2.23, 14.548], [1.931, 1.115, 15.647], [1.931, 1.115, 20.009], [1.931, 1.115, 22.43], [0.0, 2.23, 18.91], [0.0, 0.0, 23.299], [0.0, 0.0, 25.721], [0.0, 2.23, 26.82]], "layer": [0, 0, 0, 0, 0, 0, 1, 1, 1, 1, 1, 1]}, "run_times": ["r²SCAN+rVV10 relaxation of the lattice in the DFT code, 2 runs (12 atoms): 112 to 729 s each on 16 vCPUs (Intel Xeon).", "r²SCAN+rVV10 relaxation (12 atoms): 11 s on 16 vCPUs (AMD EPYC).", "r²SCAN+rVV10 relaxation, 2 runs (6 atoms): 83 to 85 s each on 4 vCPUs (AMD EPYC).", "r²SCAN+rVV10 single points, 7 runs (12 atoms): 34 to 854 s each on 16 vCPUs (AMD EPYC).", "r²SCAN+rVV10 band edges, 4 runs (6 to 12 atoms): 6 to 18 s each on 16 vCPUs (AMD EPYC).", "r²SCAN spin–orbit band edges, 2 runs (6 to 12 atoms): 26 to 128 s each on 16 vCPUs (AMD EPYC, Intel Xeon).", "HSE06 band edges, 2 runs (6 to 12 atoms): 16 to 50 s each on 16 vCPUs (AMD EPYC, Intel Xeon)."]}